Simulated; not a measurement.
{"formula": "C8H7CuO2S", "space_group": "Pc", "property": "spin–orbit splittings at the band edges", "method": {"name": "r²SCAN with spin–orbit coupling", "program": "dft", "known_error": "In our tests on 11 semiconductors with no atom heavier than tellurium, r²SCAN's split-off energies were typically 5% under the measured ones (in Carrier and Wei, arXiv:cond-mat/0403409), while its gaps are usually too narrow, and its spin splittings have had only one test against measurement (Sakano et al., arXiv:1205.3005)."}, "notes": ["The bands, and so the gap, were made self-consistent with spin–orbit coupling, with no atom moved.", "The remaining notes are on the crystal's structure and ground state.", "r²SCAN+rVV10 puts Cu's and Ag's filled d levels too high, so such a compound's gap is typically 0.6 to 1.1 eV too narrow, and can close."], "structure": {"cell": {"a": 3.854, "b": 19.069, "c": 6.259, "beta": 125.39}, "sites": [["Cu", "2a", 0.0205, 0.0213, 0.0108], ["H", "2a", 0.0019, 0.4349, -0.0034], ["H", "2a", 0.1183, 0.2447, 0.2334], ["H", "2a", 0.2067, 0.3063, 0.9194], ["H", "2a", 0.2166, 0.1196, 0.3698], ["H", "2a", 0.3374, 0.4658, 0.3279], ["H", "2a", 0.3027, 0.1809, 0.0571], ["H", "2a", 0.7758, 0.4638, 0.1631], ["C", "2a", 0.0458, 0.438, 0.1842], ["C", "2a", 0.1104, 0.3577, 0.4913], ["C", "2a", 0.1585, 0.2829, 0.5677], ["C", "2a", 0.1601, 0.2302, 0.4137], ["C", "2a", 0.208, 0.2652, 0.8002], ["C", "2a", 0.2129, 0.1606, 0.4896], ["C", "2a", 0.2602, 0.1956, 0.8765], ["C", "2a", 0.2657, 0.1432, 0.723], ["O", "2a", 0.0763, 0.3664, 0.2674], ["O", "2a", 0.1032, 0.4057, 0.6163], ["S", "2a", 0.3613, 0.0554, 0.8407]], "relaxed_in": "r²SCAN+rVV10", "starting_structure": "a measured one from the Crystallography Open Database"}, "values": {"r²SCAN_gap_without_the_coupling_eV": 1.31, "r²SCAN_gap_with_the_coupling_eV": 1.31, "valence_top_at": "Γ", "conduction_bottom_at": "Γ", "valence_spin_splitting_meV": 0, "valence_spin_splitting_coefficient_α_eV_Å": "under 0.05", "conduction_spin_splitting_meV": 0, "conduction_spin_splitting_coefficient_α_eV_Å": "under 0.05"}, "ground_state": {"method": "r²SCAN+rVV10", "program": "dft", "energy_above_hull_meV_per_atom": 201, "magnetic_order": "none"}, "notes_on_the_results": {"notes": ["Without the coupling, neither edge is a threefold level that lies clear of the other bands, so no split-off energy is given.", "Spins at the valence edge: the band's two branches lie within 1 meV of each other. Near Γ they have no splitting that is linear in k, or one with a coefficient under 0.05 eV Å. The fit gives about 0.034, which is too small to be resolved here.", "Spins at the conduction edge: the band's two branches lie within 1 meV of each other. Near Γ they have no splitting that is linear in k, or one with a coefficient under 0.05 eV Å. The fit gives about 0.017, which is too small to be resolved here.", "The remaining notes are on the crystal's structure and ground state.", "Its volume ends 6% smaller than in the measured structure from which it began. The calculation leaves out thermal and zero-point expansion."]}, "run_times": {"this_property": ["r²SCAN single point (38 atoms, 24 k-points): 30 s on 4 vCPUs (AMD EPYC).", "r²SCAN single point (38 atoms, 96 k-points): 26 s on 16 vCPUs (AMD EPYC).", "r²SCAN single point with band energies (38 atoms, 24 k-points, bands at 75 k-points): 21 s on 16 vCPUs (AMD EPYC).", "r²SCAN single point with band energies (38 atoms, 24 k-points, bands at 5 k-points): 29 s on 4 vCPUs (AMD EPYC).", "r²SCAN+SOC single point with band energies (38 atoms, 24 k-points, with a search for the band edges over many further k-points): 1.9 min on 16 vCPUs (AMD EPYC).", "Together these used 46 vCPU-minutes."]}}